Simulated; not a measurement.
{"property": "XPS core-level shifts at a defect", "host": "α-quartz SiO₂", "formula": "SiO2", "space_group": "P3_221", "defect": "Al on a site of Si next to S on a site of O", "symbol": "Al_Si–S_O(+1)", "charge": 1, "series": ["Core-level shifts of S in α-quartz SiO₂", "Core-level shifts of Al in α-quartz SiO₂", "Core-level shifts of the host's atoms around a guest on a site of Si next to S on a site of O in α-quartz SiO₂"], "method": "Every value is calculated by DFT, and not measured, in the plane-wave PAW program VASP 6.6.1. The cell has 144 sites, on a lattice from r²SCAN in our DFT code, with one mean-value k-point, a cutoff of 410 eV and the PAW files Al_GW, O, S_GW and Si_GW. The start is the lowest state of this charge in an earlier search of many sites, shapes and spins, in r²SCAN and HSE06. Its relaxation is in the meta-GGA r²SCAN, as a closed shell. That state's bonds, charges and core levels are used to choose at most three atoms, within 5.5 Å of the defect. On that structure, r²SCAN, the screened hybrid HSE06 and the GGA PBEsol give each one's binding energy as the difference of two total energies (ΔSCF), without and with a whole core hole. Its electron leaves the cell, the valence electrons relax, and the atoms and the other core electrons are held. The hole has no spin, and there is no spin–orbit coupling. Such an energy holds a constant of the PAW file, so only its shift is given, from a reference in the same supercell. Our own code aligns each cell with the perfect one by its far atoms' core levels, and takes out the potential of a charged defect's images, as Kumagai and Oba's point charges (Phys. Rev. B 89, 195205) in the crystal's calculated static permittivity. Bader charges are from critic2, with the smooth valence density summed in the whole density's basins, so they can differ from all-electron ones. The warm-ups start from neutral atoms' density, which in a charged cell draws a harmless warning from VASP's mixer (BRMIX).", "definitions": "A positive shift is to a higher binding energy. It's that between two peaks of one sample, with one Fermi level, in the limit of few defects. A defect that moves the Fermi level also moves all the peaks together, which isn't counted. A charged defect's own potential is counted, with no screening by free carriers or by a nearby defect of the other sign. The initial-state part is from the Kohn–Sham core level in the ground state, and the screening part is the rest, which is negative where the electrons screen the hole better than at the reference. The final state is the one that an SCF with a closed shell reached, and there are no satellites, widths or intensities. Few atoms lie beside a dilute defect, so a shift doesn't show that its peak could be seen. A small v is a vacancy.", "lab_check": "This method missed its lab check, whose mark was a mean miss of 25%. On 36 shifts of a host's atom with one or two known bonds changed, r²SCAN's mean miss was 0.63 eV, or 56% of the measured shifts' mean size (59% in HSE06 and 52% in PBEsol). Of the 34 that were measured at 0.3 eV or more, it gave 33 the right sign and 1 almost no shift, but it gave the smaller shift of Si–H in silicon the wrong sign. All are lines of O, C, Si, Ge or As, so no metal's line was checked, and none was measured at a lone defect in a bulk crystal. They are of the same bond at a surface, at an interface or in a film, where its strain, screening and charge differ. Our shift was too large in 13 of the 14 where our defect was charged (mostly O–H), and too small in 15 of the 22 where it was neutral. On 6 shifts between two forms of a guest, mostly in heavily doped or implanted samples, r²SCAN's mean miss was 2.55 eV (89%), with every sign right. Most of that miss is from two shifts in SiO₂ between forms of opposite charge, which it made about 2.5 times too large.", "known_error": "In our tests in r²SCAN, a cell about twice as large moved 35 shifts at 16 charged defects by a mean 0.02 eV (1.5% of their mean size) and at most 0.08, and 12 shifts at 6 neutral ones by a mean 0.04 eV (6%) and at most 0.15, at a deep defect in silicon. A cutoff of 600 eV with harder PAW files for the light elements moved 20 shifts by a mean 0.01 eV (0.7%). Like atoms' core levels in the perfect cells differ by up to 0.04 eV, and mostly by under 0.01, so a shift of under 0.1 eV means little. Searching 61 defects again, with three times the random moves, found a lower state at 7 of their 183 stable charges (4%).", "notes": ["In our tests on a few gas molecules, the frozen core of this PAW file for S made S 2p shifts about 6% larger than all-electron ΔSCF's in PySCF.", "In our tests on a few gas molecules, the frozen core of this PAW file for Al put two Al 2p shifts a mean 0.15 eV (12%) off all-electron ΔSCF's in PySCF."], "lines": [{"line": "S 2p", "atom": "S1", "which": "the defect's own S", "neighbours_in_r²SCAN": "1 O at 1.79 Å and 1 Si at 2.18 Å", "Bader_charge_in_r²SCAN_e": -0.16, "against": "the line of S_O(0) in the same crystal", "note": "With the hole the lowest empty level lies only 0.10 eV in PBEsol above the highest filled one, at this k-point. So some charge may have fallen towards that hole, or another final state may lie close by, and this shift is less sure.", "shift_eV": {"r²SCAN": 2.75, "HSE06": 2.96, "PBEsol": 2.61}, "agreement_between_methods": "The three methods agree on the sign. They span 0.35 eV, or 13% of their mean size.", "parts_in_r²SCAN_eV": {"initial_state": 2.85, "screening": -0.1}, "alignment_and_images_included_in_r²SCAN_eV": 0.7, "reference_sites_in_r²SCAN": [{"neighbours": "2 Si at 2.07 to 2.08 Å", "Bader_charge_e": -1.39}]}, {"line": "Al 2p", "atom": "Al2", "which": "the defect's own Al", "neighbours_in_r²SCAN": "4 O at 1.68 to 1.96 Å", "Bader_charge_in_r²SCAN_e": 2.49, "against": "the line of Al_Si(-1) in the same crystal", "shift_eV": {"r²SCAN": 3.8, "HSE06": 3.86, "PBEsol": 3.65}, "agreement_between_methods": "The three methods agree on the sign. They span 0.21 eV, or 6% of their mean size.", "parts_in_r²SCAN_eV": {"initial_state": 3.96, "screening": -0.16}, "alignment_and_images_included_in_r²SCAN_eV": 1.52, "reference_sites_in_r²SCAN": [{"neighbours": "4 O at 1.73 Å", "Bader_charge_e": 2.49}]}, {"line": "O 1s", "atom": "O3", "which": "the O whose bonds the defect changes most, or one of several such, which is on or near a site of its own, 1.2 Å from the nearest part of the defect", "neighbours_in_r²SCAN": "1 Si at 1.73 Å, 1 S at 1.79 Å and 1 Al at 1.87 Å", "Bader_charge_in_r²SCAN_e": -1.38, "against": "the line of O in the perfect crystal", "shift_eV": {"r²SCAN": 2.31, "HSE06": 2.37, "PBEsol": 2.24}, "agreement_between_methods": "The three methods agree on the sign. They span 0.13 eV, or 6% of their mean size.", "parts_in_r²SCAN_eV": {"initial_state": 3.23, "screening": -0.92}, "alignment_and_images_included_in_r²SCAN_eV": 0.77, "reference_sites_in_r²SCAN": [{"neighbours": "2 Si at 1.61 to 1.62 Å", "Bader_charge_e": -1.62}]}], "structure_in_r²SCAN": {"shape": "One S lies 0.75 Å from a 2-fold site of O, with 1 O at 1.79 Å and 1 Si at 2.18 Å. One Al lies between the sites, with 4 O at 1.68 to 1.96 Å. A 4-fold site of Si is empty, 1.61 Å from the S and 1.36 Å from the Al. Those two atoms are 2.90 Å apart.", "largest_force_eV_per_Å": 0.03, "triplet_above_the_closed_shell_at_this_structure_and_k_point_eV": 2.16, "nearest_and_most_shifted_atoms": {"columns": "atom, x, y and z (Å from the defect's middle), Bader charge (e), and initial-state shift (eV; Al 2p, O 1s, S 2p and Si 2p) from its own site in the perfect crystal, or for one of the defect's own atoms from its reference", "rows": ["S1 -0.593 -0.855 1.074 -0.16 +2.85", "Al2 0.700 0.662 -1.033 +2.49 +3.96", "O3 0.788 0.248 0.792 -1.38 +3.23", "O4 -0.468 1.868 -0.934 -1.60 +0.02", "O5 0.228 -0.816 -1.697 -1.60 -0.01", "O6 2.243 0.918 -2.209 -1.66 +2.76", "Si7 -2.487 0.004 1.727 +3.10 +1.06", "O8 -3.015 -1.398 2.336 -1.60 +1.00", "O9 1.884 -1.453 2.504 -1.61 +1.03", "Si10 2.161 -0.054 1.795 +3.22 +1.50", "Si11 -1.627 2.293 -1.960 +3.23 +0.23", "Si12 1.022 -2.162 -2.016 +3.22 +0.44", "O13 2.395 3.149 -0.978 -1.62 +1.29", "O14 -0.049 -3.227 2.950 -1.62 +0.62", "O15 -1.091 -3.915 0.612 -1.62 +0.58", "Si16 3.346 2.177 -1.832 +3.22 +1.45", "Si17 2.380 -0.150 -3.604 +3.21 +1.46", "O18 3.360 -0.106 0.740 -1.62 +1.37", "O19 3.992 2.827 -3.136 -1.61 +1.13"]}, "references": {"Al_Si(-1)": "One Al lies on a 4-fold site of Si, with 4 O at 1.73 Å.", "S_O(0)": "One S lies 0.62 Å from a 2-fold site of O, with 2 Si at 2.07 to 2.08 Å."}, "primitive_cell_Å": ["4.9192 0.0000 0.0000", "-2.4596 4.2602 0.0000", "0.0000 0.0000 5.4160"], "supercell_matrix": [[-2, 1, 0], [-2, -3, 0], [2, 1, 2]], "nearest_image_Å": 13}, "run_times": ["r²SCAN relaxation in VASP, with core levels and a triplet's single point, 2 runs (144 atoms): 690 to 1,384 s each on 16 vCPUs (AMD EPYC).", "r²SCAN relaxation of the perfect cell in VASP, with core levels and Bader charges (144 atoms): 271 s on 16 vCPUs (Intel Xeon).", "r²SCAN relaxation in VASP, with core levels, a triplet's single point and Bader charges (144 atoms): 1,072 s on 16 vCPUs (AMD EPYC).", "r²SCAN single point in VASP, and its Bader charges in critic2, 4 runs (144 atoms): 183 to 208 s each on 16 vCPUs (AMD EPYC).", "r²SCAN single points without a core hole and with each, in VASP, from a semilocal warm-up, 4 runs (144 atoms): 248 to 955 s each on 16 vCPUs (AMD EPYC, Intel Xeon).", "HSE06 single point without a core hole, in VASP, from a semilocal warm-up, 4 runs (144 atoms): 608 to 873 s each on 16 vCPUs (AMD EPYC).", "HSE06 single point with a core hole, in VASP, from a semilocal warm-up, 6 runs (144 atoms): 463 to 1,044 s each on 16 vCPUs (AMD EPYC, Intel Xeon).", "PBEsol single points without a core hole and with each, in VASP, from a semilocal warm-up, 4 runs (144 atoms): 157 to 405 s each on 16 vCPUs (AMD EPYC).", "PBEsol single point without a core hole, in VASP, from a semilocal warm-up (144 atoms): 74 s on 16 vCPUs (Intel Xeon)."]}